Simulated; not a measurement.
{"formula": "Ti6SiN4", "space_group": "Cmcm", "property": "orbital make-up of the electronic states", "method": {"name": "r²SCAN, with Löwdin's projections of the states", "program": "our DFT code", "known_error": "In our tests on 61 crystals, our DFT code and VASP agreed within 0.05 eV on a centre and 1 point on a share nine times in ten, but another choice of orbitals often changes a share by 10 to 60% of itself, and typically moves a centre by 0.1 eV, or by 0.3 for an early metal's d and 0.7 for a metal's p."}, "notes": ["Our DFT code projects the states on free atoms' orbitals, made orthogonal by Löwdin's method, and our own script averages over energy, so counts and shares are approximate.", "A shell's centre is the mean energy of the middle 80% of its filled states, over all its element's atoms, and its marks are the means around their 10% and 90% points. Its count includes its share of the bonds, so a formally empty shell has one too.", "What a shell has below the lowest energy that is counted, as in the 2s bands of N, O and F, is left out, so its count can be short.", "Energies are from the Fermi level, and states are counted down to −12 eV. A shell may have gaps between its marks, so its centre is a mean and needn't be a level. Weight in a distant band can pull a mark far out, and the centre too.", "Densities of states are of both spins, and are converged to about 5%, except beside narrow peaks and in dips. Those at the Fermi level are averaged over about 0.1 eV, so beside a steep edge they take in its tail.", "The rest of the states lies in shells that aren't named, such as most elements' outer s, or in no orbital, as between the atoms. Most metals' empty p shells aren't projected on, so their neighbours' counts and shares take in part of that weight."], "values": {"filled_shells": {"Ti 3d": {"electrons_per_atom": 2.7, "centre_eV": -3.08, "lower_mark_eV": -6.4, "upper_mark_eV": -0.4}, "Si 3p": {"electrons_per_atom": 3.1, "centre_eV": -3.47, "lower_mark_eV": -6.0, "upper_mark_eV": -2.1}, "N 2p": {"electrons_per_atom": 4.2, "centre_eV": -5.48, "lower_mark_eV": -6.9, "upper_mark_eV": -4.1}}, "states_at_the_fermi_level_per_eV_per_atom": 0.54, "mean_states_per_eV_per_atom_in_ranges_from_the_fermi_level": {"−1.5 to 0 eV": 0.39, "−0.3 to 0 eV": 0.5, "0 to 0.3 eV": 0.55, "0 to 1.5 eV": 0.62}, "shares_at_the_fermi_level_percent": {"Ti 3d": 86, "N 2p": 7, "Si 3p": 3, "the rest": 4}, "states_at_the_fermi_level_per_eV_per_atom_of_its_element": {"Ti 3d": 0.86, "Si 3p": 0.18, "N 2p": 0.099}}, "structure": {"cell": {"a": 3.082, "b": 10.076, "c": 15.72}, "sites": [["Ti", "4a", 0, 0, 0], ["Ti", "4c", 0, 0.1411, 0.25], ["Ti", "8f", 0, 0.2768, 0.5818], ["Ti", "8f", 0, 0.4596, 0.1499], ["Si", "4c", 0, 0.8338, 0.25], ["N", "8f", 0, 0.0893, 0.1212], ["N", "8f", 0, 0.3616, 0.0384]], "relaxed_in": "r²SCAN", "starting_structure": "a calculated one from the Alexandria database"}, "ground_state": {"method": "r²SCAN", "program": "our DFT code", "energy_above_hull_meV_per_atom": 35, "magnetic_order": "none"}, "notes_on_the_results": {"notes": ["Within 1.5 eV of the Fermi level the density of states, per eV and atom and averaged over about 0.1 eV, is highest (1.08) at the upper end of that range. Within 1.5 eV of the Fermi level it is lowest (0.30) at −0.65 eV."]}, "run_times": {"this_property": ["Our DFT code, r²SCAN single point with density of states (22 atoms, 432 k-points, 2,420-point k-mesh for the density of states): 72 s on 16 vCPUs (AMD EPYC)."]}}